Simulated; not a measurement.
{"step": "RhO(chd)* → Rh(chd)* + O*", "abbreviations": {"chd": "1,3-cyclohexadiene, C6H8"}, "face": "Rh(111)", "about": "Part of a network of reactions for the thermal atomic layer deposition of Rh on itself. The slab was cut from the crystal at rev-vdW-DF2's lattice (a = 3.811 Å), and is 6.6 Å thick, with its lowest 50% of atoms held. In rev-vdW-DF2's tests of this slab with Cl, CO and an adatom, a finer k-mesh than the energies' moved an energy of adsorption by up to 0.01 eV (0.6%), a wider cell (where the site was the same) by 0.04 eV (2.1%), and more held layers by 0.06 eV (3.0%), where the percentages are of those energies' mean size. The clean slab has no moment in rev-vdW-DF2, but r²SCAN+rVV10 has a magnetic state that is 3 meV an atom lower, which isn't used.", "method": "Plane-wave PAW DFT in our DFT code. rev-vdW-DF2 made the structures and vibrations, from starts that learned potentials proposed, and r²SCAN+rVV10, optB88-vdW and RPBE are single points on those structures. optB88-vdW is close kin to rev-vdW-DF2, so their agreement shows little, and RPBE has no dispersion, so it binds large fragments too weakly. A star marks what is adsorbed. Each fragment is alone in its cell on a clean face, where a film that grows is crowded and rough. Energies are electronic, with no zero-point energy unless they say so. The slab is Rh64, with its lowest 32 atoms held, in a cell of 1.01 nm² by 25 Å, with a dipole correction. Its k-mesh is 2×2 shifted for structures and 3×3 shifted for energies, which are extrapolated from a Gaussian smearing of 0.2 eV. Each energy had a search for lower electronic states. rev-vdW-DF2's also tested for a magnet, and the other methods have spin only where it found one. Wavenumbers are with the slab held still, so by the reduced mass the stretch of a bond to one of its atoms is too low, by up to about half where that atom is much the lighter. Reactants and products are each at their lowest found, and apart, from runs that aren't among those timed here. Atoms count as bonded within 1.22 times the sum of their covalent radii plus 0.1 Å, and hollows of different stacking aren't told apart.", "search": "The learned potential PET-MAD began 18 scans and 40 guesses with the bonds half made, and refined the lowest, which it also tried at 24 other places. Another learned potential climbed from 32 copies of the lowest tops. DFT tried 4 of the lowest paths, and a lower one may exist. Moves between sites and conformers are taken to be faster than the step. One calculator jumped between all these structures, which is the likely cause of any warning on its trajectory's energy.", "known_errors": ["Against 15 barriers of small molecules on Ru, Rh, Ir and NiAl, derived from measurements (three are those of functionals that match molecular beams, one of them RPBE), the mean absolute error was 0.41 eV (46% of the mean size) in rev-vdW-DF2, 0.50 (55%) in r²SCAN+rVV10, 0.35 (39%) in optB88-vdW and 0.16 (18%) in RPBE. On average rev-vdW-DF2 put the 7 from the gas 0.56 eV (77%) too low, the 5 splittings on the surface 0.29 eV (31%) too low and the 3 recombinations 0.28 eV (22%) too high. In rev-vdW-DF2, 29 differences between them of over 0.2 eV (0.87 on average) were 58% off, and 86% had the right sign. So rev-vdW-DF2 missed our pass mark (0.2 eV and 25%, with differences under 50% off and 85% right in sign). RPBE met it. Trends between faces are barely tested. No measured case had a halogen, a precursor or a large ligand, or was on Mo or a silicide.", "In all 26 whole reactions that were checked against tabulated enthalpies (of metal halides, carbonyls and RuO₄), all four methods put the way from the gaseous precursor to the film too far uphill, by a mean 1.6 to 1.9 eV a molecule (47% to 57% of the mean size). Their spread doesn't show this error, and how it's shared among the steps is unknown.", "A random 162 steps were searched again on PET-MAD alone, about three times as hard and from another seed. In rev-vdW-DF2 its top was over 0.1 eV lower (about 14% of a typical barrier) in 24, and that much higher in 11. Only 10 of the lower ones were converged saddles that lead to the products, and those were at most 0.5 eV lower.", "As a test of the program alone, VASP made r²SCAN+rVV10 single points on the same structures for 1099 steps of smaller fragments without spin. Its barriers differed from our DFT code's by a mean 0.004 eV (0.6% of their mean size), and by at most 0.03."], "outcome": "The top is a saddle that was converged on DFT's forces, with a negative curvature along its mode. DFT relaxations from its two sides gave the structures before and after it. Those could stop at 0.05 eV/Å, so either may be a shelf and no true minimum.", "top_above_the_reactants_eV": {"rev-vdW-DF2": 0.09, "r²SCAN+rVV10": 0.08, "optB88-vdW": 0.08, "RPBE": -0.03, "range": "0.12 eV, of values near zero (0.01 eV without RPBE)"}, "reaction_energy_eV": {"rev-vdW-DF2": -0.15, "r²SCAN+rVV10": -0.11, "optB88-vdW": -0.15, "RPBE": -0.41, "range": "0.30 eV, 146% of their mean size (0.04 eV without RPBE)", "signs": "agree"}, "rates": {"about": "By transition-state theory, at kT/h over the highest in free energy of the top and the two sides, with no tunnelling, diffusion or count of equivalent paths. Where two fragments meet, a constant is per site, and is to be multiplied by both coverages. The adsorbate's atoms vibrate harmonically on a rigid slab, with imaginary modes and those under 50 cm⁻¹ raised to that, which understates the entropy of what is loosely bound.", "°C": [200, 300, 400], "forward": {"rev-vdW-DF2_zero_point_change_to_the_top_eV": 0.0, "rev-vdW-DF2_prefactor_over_the_top_at_300_°C_per_s": "3.5e+12", "log10_rate_constant_per_s": {"rev-vdW-DF2": [11.5, 11.7, 11.8], "r²SCAN+rVV10": [11.6, 11.8, 11.9], "optB88-vdW": [11.6, 11.8, 11.9], "RPBE": [12.8, 12.8, 12.8], "range": [1.3, 1.1, 1.0], "range_without_RPBE": [0.1, 0.1, 0.1]}}, "backward": {"rev-vdW-DF2_zero_point_change_to_the_top_eV": -0.02, "rev-vdW-DF2_prefactor_over_the_top_at_300_°C_per_s": "1.3e+12", "log10_rate_constant_per_s": {"rev-vdW-DF2": [9.7, 10.1, 10.4], "r²SCAN+rVV10": [10.2, 10.5, 10.8], "optB88-vdW": [9.8, 10.2, 10.5], "RPBE": [8.3, 8.9, 9.4], "range": [1.9, 1.6, 1.4], "range_without_RPBE": [0.5, 0.4, 0.4]}}}, "in_rev-vdW-DF2": {"apart": {"RhO(chd)*": "Rh to 3 Rh; O to 2 Rh", "Rh(chd)*": "Rh to 3 Rh", "O*": "O to 3 Rh"}, "along_the_path": {"before": {"eV_against_the_top_on_the_structures_mesh": -0.06, "parting_Rh1–O16_Å": 2.04, "bonded": "Rh to 3 Rh; O to 3 Rh"}, "top": {"eV_against_the_top_on_the_structures_mesh": 0.0, "parting_Rh1–O16_Å": 2.17, "bonded": "Rh to 3 Rh; O to 3 Rh"}, "after": {"eV_against_the_top_on_the_structures_mesh": -0.15, "parting_Rh1–O16_Å": 3.05, "bonded": "Rh to 3 Rh; O to 3 Rh"}}, "at_the_top": {"bonds_to_the_slab_Å": {"Rh1–Rh(s)": [2.57, 2.63, 3.13], "O16–Rh(s)": [2.03, 2.03, 2.13]}, "own_bonds_Å": {"Rh1–C2": 2.12, "Rh1–C4": 2.12, "C2–C4": 1.43, "Rh1–C6": 2.15, "C4–C6": 1.43, "C6–C8": 1.51, "C8–C11": 1.54, "Rh1–C14": 2.18, "C2–C14": 1.43, "C11–C14": 1.51, "Rh1–O16": 2.17}, "bader_charge_e": -0.4, "bader_charges_e": {"Rh1": 0.4, "C2": -0.08, "C4": -0.08, "C6": -0.06, "C8": 0.05, "C11": 0.05, "C14": -0.07, "O16": -0.82}, "work_function_eV": {"clean": 5.43, "with_it": 4.37}, "d_band_centre_of_the_bonded_atoms_when_clean_eV": -1.77, "largest_move_of_a_slab_atom_Å": 0.1, "wavenumbers_cm-1": "36i 40 57 65 105 115 149 227 277 324 340 353 416 428 509 540 575 765 799 814 836 867 892 912 968 991 995 1053 1100 1124 1161 1214 1252 1300 1322 1387 1398 1403 1429 1440 2894 2904 2921 2936 3022 3041 3078 3091", "structure_Å": "Rh1 0.00 0.00 2.19; C2 -0.73 -0.90 3.96; H3 -0.51 -1.95 4.15; C4 0.21 0.13 4.30; H5 1.17 -0.10 4.74; C6 -0.12 1.43 3.79; H7 0.68 2.18 3.79; C8 -1.53 1.97 3.80; H9 -1.61 2.73 3.01; H10 -1.72 2.48 4.76; C11 -2.55 0.84 3.56; H12 -3.24 1.11 2.74; H13 -3.18 0.68 4.46; C14 -1.87 -0.46 3.22; H15 -2.50 -1.24 2.78; O16 1.95 0.46 1.38; Rh(s) -0.72 -1.14 0.00; Rh(s) 2.05 -1.11 0.10; Rh(s) 0.70 1.30 0.01; Rh(s) 3.42 1.26 0.06"}}, "notes": ["In RPBE the top lies below the reactants or the products, so the barrier is only the rise to the higher of those."], "run_times": ["a search for a fragment's poses with the learned potential PET-MAD (80 atoms): 1,421 s on 16 vCPUs (Intel Xeon).", "a search for a step's saddles with the learned potential PET-MAD (80 atoms): 1,436 s on 16 vCPUs (Intel Xeon).", "rev-vdW-DF2 search for a saddle and its ends in our DFT code, with the learned potential PET-MAD choosing the steps, 2 runs (80 atoms): 466 to 884 s each on 16 vCPUs (AMD EPYC).", "rev-vdW-DF2 relaxation of a slab in our DFT code (64 atoms): 27 s on 16 vCPUs (AMD EPYC).", "rev-vdW-DF2 single point on a slab in our DFT code, with a search for lower electronic states, 3 runs (64 to 80 atoms): 18 to 487 s each on 16 vCPUs (AMD EPYC, Intel Xeon).", "r²SCAN+rVV10 single point on a slab in our DFT code, with a search for lower electronic states, 2 runs (64 to 80 atoms): 101 to 150 s each on 16 vCPUs (AMD EPYC).", "optB88-vdW single point on a slab in our DFT code, with a search for lower electronic states, 2 runs (64 to 80 atoms): 40 to 141 s each on 16 vCPUs (AMD EPYC, Intel Xeon).", "RPBE single point on a slab in our DFT code, with a search for lower electronic states, 2 runs (64 to 80 atoms): 29 to 120 s each on 16 vCPUs (AMD EPYC, Intel Xeon).", "searches for saddles and their ends with a learned potential, and not DFT (80 atoms): 19 s on one shared H100.", "rev-vdW-DF2 force constants of an adsorbate by finite differences in our DFT code, 3 runs (80 atoms): 560 to 1,181 s each on 16 vCPUs (AMD EPYC, Intel Xeon)."]}